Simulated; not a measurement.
{"formula": "NaFe3(PO4)3", "space_group": "C2/c", "property": "a calculation that gave no result", "of": {"calculation": "magnetocrystalline anisotropy", "settings": {"functional": "r2SCAN", "self-consistent": false}}, "method": {"name": "magnetocrystalline anisotropy, for the crystal as relaxed in r²SCAN+U (U = 2.5 eV on Fe)", "program": "dft"}, "notes": ["The remaining notes are on the crystal's structure and ground state.", "In our tests on oxides, the gap in r²SCAN with a U missed measured ones by 0.5 eV on average, and was about as often too wide as too narrow.", "r²SCAN+U can choose the wrong magnetic order, or give one to a crystal that really has none."], "structure": {"cell": {"a": 11.592, "b": 12.354, "c": 6.477, "beta": 113.94}, "sites": [["Na", "4e", 0, 0.0008, 0.25], ["Fe", "4e", 0, 0.7152, 0.25], ["Fe", "8f", 0.2156, 0.1621, 0.6182], ["P", "4e", 0, 0.3125, 0.25], ["P", "8f", 0.2258, 0.1115, 0.1103], ["O", "8f", 0.0379, 0.2385, 0.4675], ["O", "8f", 0.1109, 0.3813, 0.2667], ["O", "8f", 0.1355, 0.3902, 0.851], ["O", "8f", 0.165, 0.0002, 0.1008], ["O", "8f", 0.1464, 0.1662, 0.8766], ["O", "8f", 0.2112, 0.1788, 0.2989]], "relaxed_in": "r²SCAN+U (U = 2.5 eV on Fe)", "starting_structure": "a measured one from the Crystallography Open Database"}, "ground_state": {"method": "r²SCAN+U", "program": "dft", "energy_above_hull_meV_per_atom": 36, "magnetic_order": "antiferromagnetic"}, "notes_on_the_results": {"notes": ["The anisotropy is not settled, since the spins' response to spin–orbit coupling comes out unstable. An unstable response may be the method's fault, or the calculated collinear order may be no minimum.", "The remaining notes are on the crystal's structure and ground state.", "An atom of Fe has a shortest bond of 1.94 Å, against 2.12 in the starting structure."]}, "run_times": {"this_calculation": ["r²SCAN single point with force-theorem magnetic anisotropy, stopped by an error, 2 runs (76 atoms, 24 k-points, spin-polarised): 7.1 to 20 min each on 16 vCPUs (AMD EPYC).", "r²SCAN single point with force-theorem magnetic anisotropy, stopped by an error (76 atoms, 24 k-points, spin-polarised): 8.1 min on 32 vCPUs (AMD EPYC).", "Together these used 12 vCPU-hours."]}}